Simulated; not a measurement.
{"formula": "Na3Tl3PdBr8", "space_group": "C2/m", "property": "relaxed structure and formation energy", "method": {"name": "r²SCAN+rVV10", "program": "our DFT code"}, "notes": ["A learned potential took the relaxation's first steps, and DFT finished it. No distortion of lower symmetry was looked for, except any that an order of spins or orbitals brings, so the crystal may be unstable against one.", "The values with spin–orbit coupling rest on a further run, with no atom moved. All the others leave it out. In our tests on six compounds, our DFT code and VASP differed by 0.01 eV per atom on average in the coupling's effect on the formation energy.", "The hull is built from a list of measured and predicted phases of these elements, in the same method. Most of those were relaxed by a learned potential and then loosely by DFT, which in a few left the potential's cell as it was.", "In our tests the cohesive energies of 22 transition metals missed by 0.4 eV per atom on average, and a compound carries its elements' errors in proportion.", "Without spin–orbit coupling, which lowers free atoms of Tl, Pb, Bi and Po, the cohesive energy is too high.", "A label such as Na1 counts that element's sites, in the structure's order.", "The formation energy is relative to bcc Na, hcp Tl, fcc Pd (ferromagnetic in r²SCAN+rVV10, unlike the real metal; the moments lower that metal by about 10 meV per Pd atom) and solid Br₂.", "Our list of phases has no other structure of this formula, so none was compared.", "In our tests on compounds of Rh, Ir, Pd, Pt or Au with oxygen or a halogen, the gap in r²SCAN+rVV10 was typically 30 to 50% narrower than HSE06's, which may itself be too wide."], "values": {"formation_energy_eV_per_atom": -1.125, "energy_above_hull_meV_per_atom": 64, "cohesive_energy_eV_per_atom": 2.91, "band_gap_eV": 1.2, "gap_is_direct": false, "least_direct_gap_eV": 1.26, "density_g_per_cm3": 5.13, "volume_Å3_per_atom": 30.8, "magnetic_order": "none", "formation_energy_with_spin_orbit_eV_per_atom": -1.089, "band_gap_with_spin_orbit_eV": 1.16, "least_direct_gap_with_spin_orbit_eV": 1.23, "dimensions_of_bonding": 3, "is_polar": false, "nearest_neighbours_Å": {"Pd–Br": 2.46, "Na–Br": 2.89, "Tl–Br": 3.24}, "neighbours": {"Na1 and Na2": "6 Br at 2.89 to 2.99 Å [NaBr₆ octahedron, angles 73 to 107°]", "Tl1 and Tl2": "6 Br at 3.24 to 3.35 Å", "Pd": "4 Br at 2.46 Å [PdBr₄ square]", "Br1": "2 Na at 2.97 Å (87° apart) and 2 Tl at 3.29 Å", "Br2": "3 Na (2 at 2.89 and 1 at 2.95 Å) and 3 Tl (2 at 3.24 and 1 at 3.30 Å)", "Br3": "1 Pd at 2.46 Å, 2 Na at 2.93 and 2.99 Å and 2 Tl at 3.30 and 3.35 Å"}, "lowest_mixture_of_other_formulas": [{"formula": "Tl3PdBr5", "space_group": "Pbca", "share_of_atoms": 0.6, "formation_energy_eV_per_atom": -0.781, "structure_is_from": "the Materials Project"}, {"formula": "NaBr", "space_group": "Fm-3m", "share_of_atoms": 0.4, "formation_energy_eV_per_atom": -1.8, "structure_is_from": "the Materials Project"}], "energy_above_that_mixture_meV_per_atom": 64}, "structure": {"cell": {"a": 14.965, "b": 8.195, "c": 9.066, "beta": 123.8}, "sites": [["Na", "2a", 0, 0, 0], ["Na", "4e", 0.25, 0.25, 0], ["Tl", "2d", 0, 0.5, 0.5], ["Tl", "4f", 0.25, 0.25, 0.5], ["Pd", "2b", 0, 0.5, 0], ["Br", "4i", 0.1964, 0, 0.7255], ["Br", "4i", 0.237, 0, 0.2119], ["Br", "8j", 0.0122, 0.287, 0.82]], "relaxed_in": "r²SCAN+rVV10", "before_relaxation": {"source": "a calculated one from the Alexandria database", "space_group": "C2/m", "cell": {"a": 15.535, "b": 8.458, "c": 9.155, "beta": 123.78}, "sites": [["Na", "2a", 0, 0, 0], ["Na", "4e", 0.25, 0.25, 0], ["Tl", "2d", 0, 0.5, 0.5], ["Tl", "4f", 0.25, 0.25, 0.5], ["Pd", "2b", 0, 0.5, 0], ["Br", "4i", 0.1992, 0, 0.7267], ["Br", "4i", 0.2381, 0, 0.2144], ["Br", "8j", 0.0112, 0.2908, 0.8208]]}}, "notes_on_the_results": {"notes": ["Through its 6 Br, Na1 shares edges with 4 Na, 4 Tl and 2 Pd, and corners with 6 Tl. Through its 6 Br, Na2 shares edges with 4 Na and 4 Tl, and corners with 6 Tl and 2 Pd. Through its 6 Br, Tl1 shares edges with 4 Na, 4 Tl and 2 Pd, and corners with 6 Na. Through its 6 Br, Tl2 shares edges with 4 Na and 4 Tl, and corners with 6 Na and 2 Pd. Through its 4 Br, Pd shares edges with 2 Na and 2 Tl, and corners with 4 Na and 4 Tl.", "No moments survive from a start with parallel spins.", "The band gap is indirect, from the zone-boundary point k = (1, 0, −0.5) to a point near k = (0.02, 0.53, −0.49). The least direct gap lies at a point near k = (1, 0.33, −0.5). Here k is in the reciprocal axes of the conventional cell."], "on_the_method": {"known_error": "On compounds with a large volume per atom in our tests, it missed measured formation enthalpies by 0.06 eV per atom and volumes by 1.7% on average. Its competing phases and elements may have used any of our builds. Put on one zero, their energies agreed within 0.13 meV per atom in nine of ten, but about one magnetic run in fifty ended in another state."}}, "run_times": {"relaxation_and_ground_state": ["The learned potential PET-MAD, first guess at the structure, which DFT may not use (15 atoms): 8 s on 4 vCPUs (AMD EPYC).", "Our DFT code, r²SCAN+rVV10 single point (15 atoms, 3×3×3 k-mesh, spin-polarised): 14 s on 16 vCPUs (Intel Xeon).", "Our DFT code, r²SCAN+rVV10 single point (15 atoms, 16 k-points): 16 s on 4 vCPUs (Intel Xeon).", "Our DFT code, r²SCAN+rVV10 relaxation, 2 runs (15 atoms): 15 s (96 k-points, 2 steps) and 16 s (3×3×3 k-mesh, 7 steps) on 16 vCPUs.", "Our DFT code, r²SCAN+rVV10 single point with band energies, 3 runs (15 atoms, 3×3×3 k-mesh): from 15 s (bands at 72 k-points) to 21 s (bands at 65 k-points) on 16 vCPUs (Intel Xeon), summing to 53 s.", "Our DFT code, r²SCAN+rVV10+SOC single point with band energies (15 atoms, 16 k-points, bands at 12 k-points): 23 s on 16 vCPUs (Intel Xeon).", "Together these used 34 vCPU-minutes."]}}